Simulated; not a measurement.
{"formula": "RbNa2GeF8", "space_group": "P2/m", "property": "magnetic ground state among collinear orders", "method": {"name": "r²SCAN", "program": "dft", "known_error": "On insulators without a U in our tests, it told rightly whether a magnet has a net moment or is an antiferromagnet in 124 of 135, missed measured ordered moments by 0.4 μB on average, and gave an order to 9 of 22 that really have none. Its competing phases and elements may have used any of our builds. Put on one zero, their energies agreed within 0.13 meV per atom in nine of ten, but about one magnetic run in fifty ended in another state."}, "notes": ["The moments are spins alone, and a site's is that within a sphere whose radius is about 0.4 of its atom's shortest bond.", "A label such as F1 counts that element's sites, in the structure's order.", "Where the moments lie on non-metals, the gap in r²SCAN can be far narrower than a hybrid functional's."], "caution": "Some of these results are doubtful; see the notes after them.", "values": {"magnetic_order": "antiferromagnetic", "kind_of_order_is_decided_in_this_method": true, "net_moment_μB_per_formula_unit": 0.0, "site_moments_μB": {"F1": [0.47, -0.47]}, "list_of_orders": [{"order": "the ground state's order (spins opposed in all of the F1–F1 pairs at 2.94 Å, all at 4.94 Å and none at 7.56 Å)", "energy_meV_per_magnetic_atom": -5.1}, {"order": "spins opposed in all of the F1–F1 pairs at 2.94 Å, all at 4.94 Å and all at 7.56 Å", "energy_meV_per_magnetic_atom": -5.1}, {"order": "spins opposed in all of the F1–F1 pairs at 2.94 Å, none at 4.94 Å and all at 7.56 Å", "energy_meV_per_magnetic_atom": -5.1}, {"order": "spins opposed in all of the F1–F1 pairs at 2.94 Å, none at 4.94 Å and none at 7.56 Å", "energy_meV_per_magnetic_atom": -5.1}, {"order": "parallel spins", "energy_meV_per_magnetic_atom": 0}]}, "structure": {"cell": {"a": 4.835, "b": 7.569, "c": 4.95, "beta": 90.86}, "sites": [["Rb", "1a", 0, 0, 0], ["Na", "2l", 0.5, 0.2873, 0.5], ["Ge", "1b", 0, 0.5, 0], ["F", "2m", 0.2996, 0, 0.4866], ["F", "2n", 0.239, 0.5, 0.2845], ["F", "4o", 0.2015, 0.3293, 0.8416]], "relaxed_in": "r²SCAN", "starting_structure": "a calculated one from the Alexandria database"}, "ground_state": {"method": "r²SCAN", "program": "dft", "energy_above_hull_meV_per_atom": 32}, "notes_on_the_results": {"notes": ["By their coarse meshes of k-points, the list's energies can be several meV off.", "The crystal's relaxation began in space group P-1 with 12 atoms in the primitive cell, and ended within 0.03 Å of the higher symmetry of space group P2/m.", "Started from a learned potential's guess instead, DFT relaxes the crystal into another form, with space group P-1 and 14.02 Å³ per atom, which is 9 meV per atom lower, and which the energy above the hull doesn't count. That form is antiferromagnetic, with moments of up to 0.47 μB within atomic spheres.", "Spins are parallel out to 1.94 Å, and opposed in all of the F1–F1 pairs at 2.90 Å. The spins form (101) layers 1.5 to 2.0 Å apart, two up and two down.", "This is the lowest state found from 17 collinear starts. The list's distances and energies, per magnetic atom, are from rougher runs with fewer k-points, on the structure relaxed from parallel spins. With the two compared states relaxed and with the full k-points, this state lies 5.6 meV per magnetic atom below parallel spins. The list leaves out further states, from −0.1 up. The atoms that count as magnetic here are 1/4 of the F."]}}